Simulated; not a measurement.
{"formula": "CdAl4P4Se", "space_group": "R3m", "property": "phonon spectrum", "method": {"name": "harmonic phonons by finite displacements in r²SCAN", "program": "The DFT code for the forces and phonopy 4.13 for the dynamical matrices, with our own scripts for the force constants, their interpolation and the sums", "known_error": "In our tests of r²SCAN on insulators without moments, the highest optical frequency at Γ, without any longitudinal shift, was typically 1.3% from the measured one (91 crystals) and the entropy at 298 K 1.2% (62), with nine in ten within about 6 and 4%, but one soft polar mode was 30% too low. Those tests had phonopy's usual interpolation, and not this one, which hasn't been tested against measurement. It's least sure for the softest sound waves, which it can make too stiff or too soft, and so for the displacements, above all in layers, chains or molecules."}, "notes": ["The force constants are from frozen waves at 4 distinct wavevectors, on a superlattice that is at least 7 Å across.", "The LO–TO splitting is from Born charges and ε∞ found by perturbation theory with r²SCAN.", "The optical frequencies at Γ are without the shift of the longitudinal modes.", "On a superlattice under 10 Å across the displacements may be off by 5% or more, since it has few of the long waves on which they rest.", "The sums over the modes are given whether or not the crystal survives to each temperature, and leave out anharmonicity and thermal expansion.", "An instability between the calculated wavevectors could be missed, as could a weak one to a uniform strain.", "The Debye temperature is that of a Debye spectrum with the same mean frequency, and can lie far from the usual one, which rests on the sound waves.", "Wavevectors q are in the reciprocal axes of the conventional cell.", "The remaining notes are on the crystal's structure and ground state.", "The gap in r²SCAN is typically 20 to 30% too narrow, by our tests."], "values": {"has_imaginary_modes": false, "highest_frequency_cm-1": 480, "optical_frequencies_at_gamma_cm-1": [42, 42, 68, 68, 93, 93, 110, 110, 132, 151, 164, 164, 226, 282, 342, 392, 417, 417, 418, 420, 420, 424, 424, 429, 429, 450, 461], "highest_longitudinal_frequency_at_gamma_cm-1": 480, "frequencies_at_zone_boundary_cm-1": {"q = (0, 0, 3/2)": [26, 26, 34, 34, 64, 65, 65, 84, 95, 95, 110, 110, 164, 164, 187, 214, 286, 345, 396, 417, 417, 420, 420, 425, 425, 429, 429, 432, 460, 480], "q = (1/2, 0, 1/2)": [35, 66, 76, 120, 135, 146, 146, 156, 168, 171, 180, 185, 202, 283, 291, 317, 335, 344, 383, 389, 391, 396, 399, 399, 402, 406, 411, 411, 419, 419], "q = (0, 1/2, 1)": [36, 69, 78, 122, 131, 138, 148, 156, 170, 178, 180, 183, 200, 281, 294, 316, 332, 346, 383, 391, 391, 392, 399, 400, 401, 407, 411, 414, 418, 419]}, "dispersion_cm-1": {"(ζ, 0, 0)": {"ζ = 0": [0, 0, 0, 42, 42, 68, 68, 93, 93, 110, 110, 132, 151, 164, 170, 226, 282, 342, 392, 417, 417, 418, 420, 420, 424, 424, 429, 450, 461, 480], "ζ = 3/4*": [35, 59, 69, 89, 106, 111, 127, 139, 142, 170, 172, 180, 194, 200, 221, 247, 285, 331, 366, 402, 407, 411, 411, 416, 416, 418, 420, 432, 448, 463], "ζ = 3/2": [36, 69, 78, 122, 131, 138, 148, 156, 170, 178, 180, 183, 200, 281, 294, 316, 332, 346, 383, 391, 391, 392, 399, 400, 401, 407, 411, 414, 418, 419]}, "(ζ, ζ, 0)": {"ζ = 0": [0, 0, 0, 42, 42, 68, 68, 93, 93, 110, 110, 132, 151, 164, 170, 226, 282, 342, 392, 417, 417, 418, 420, 420, 424, 424, 429, 450, 461, 480], "ζ = 1/3*": [60, 68, 71, 151, 151, 156, 171, 185, 195, 217, 220, 222, 227, 285, 288, 313, 315, 316, 365, 366, 366, 376, 378, 406, 409, 409, 416, 416, 417, 420], "ζ = 1/2": [36, 69, 78, 122, 131, 138, 148, 156, 170, 178, 180, 183, 200, 281, 294, 316, 332, 346, 383, 391, 391, 392, 399, 400, 401, 407, 411, 414, 418, 419]}, "(0, 0, ζ)": {"ζ = 0": [0, 0, 0, 42, 42, 68, 68, 93, 93, 110, 110, 133, 152, 164, 164, 229, 282, 346, 396, 417, 417, 420, 420, 424, 424, 429, 429, 432, 461, 480], "ζ = 3/4*": [16, 16, 36, 40, 40, 66, 66, 94, 94, 109, 110, 110, 164, 164, 172, 223, 284, 346, 396, 417, 417, 420, 420, 425, 425, 429, 429, 432, 460, 480], "ζ = 3/2": [26, 26, 34, 34, 64, 65, 65, 84, 95, 95, 110, 110, 164, 164, 187, 214, 286, 345, 396, 417, 417, 420, 420, 425, 425, 429, 429, 432, 460, 480]}}, "density_of_states": {"bin_width_cm-1": 25, "percent_of_modes": [0, 3, 7, 2, 4, 7, 9, 9, 4, 2, 2, 4, 3, 3, 3, 6, 25, 3, 2, 0]}, "mean_frequency_cm-1": 268, "mean_frequency_by_element_cm-1": {"Cd": 106, "Al": 308, "P": 297, "Se": 158}, "debye_temperature_of_the_mean_frequency_K": 515, "widest_gap_cm-1": 14, "branch_groups": [{"branches": 18, "range_cm-1": [0, 346], "kinetic_energy_percent": {"P": 38, "Al": 29, "Cd": 17, "Se": 16}}, {"branches": 12, "range_cm-1": [360, 480], "kinetic_energy_percent": {"Al": 56, "P": 43}}], "zero_point_energy_meV_per_atom": 49.9, "vibrational_free_energy_meV_per_atom": {"50 K": 50, "100 K": 47, "200 K": 34, "298 K": 13, "600 K": -92, "1000 K": -289}, "vibrational_entropy_J_per_K_mol_atoms": {"50 K": 2.4, "100 K": 7.2, "200 K": 17.0, "298 K": 24.9, "600 K": 40.8, "1000 K": 53.2}, "isochoric_heat_capacity_J_per_K_mol_atoms": {"50 K": 4.3, "100 K": 10.2, "200 K": 18.0, "298 K": 21.2, "600 K": 23.9, "1000 K": 24.6}, "isochoric_specific_heat_at_298_K_J_per_g_K": 0.502, "mean_on_site_force_constant_N_per_m": {"Cd": 107, "Al": 175, "P": 187, "Se": 140}, "rms_displacement_along_one_axis_at_298_K_Å": {"Cd": 0.128, "Al": 0.089, "P": 0.085, "Se": 0.11}, "rms_displacement_along_one_axis_at_0_K_Å": {"Cd": 0.046, "Al": 0.052, "P": 0.049, "Se": 0.044}, "rms_displacement_by_axis_at_298_K_Å": {"Cd": {"c": 0.105, "perpendicular to c": 0.138}, "Al": {"c": 0.089, "perpendicular to c": 0.089}, "P": {"c": 0.086, "perpendicular to c": 0.085}, "Se": {"c": 0.088, "perpendicular to c": 0.12}}}, "structure": {"cell": {"a": 3.923, "c": 49.153}, "sites": [["Cd", "3a", 0, 0, 0], ["Al", "3a", 0, 0, 0.1938], ["Al", "3a", 0, 0, 0.3992], ["Al", "3a", 0, 0, 0.5909], ["Al", "3a", 0, 0, 0.7965], ["P", "3a", 0, 0, 0.0507], ["P", "3a", 0, 0, 0.2423], ["P", "3a", 0, 0, 0.4477], ["P", "3a", 0, 0, 0.845], ["Se", "3a", 0, 0, 0.6396]], "relaxed_in": "r²SCAN", "starting_structure": "a calculated one, made by putting other elements into a structure from the Materials Project or the Crystallography Open Database and relaxing it with the learned potential PET-OMat"}, "ground_state": {"method": "r²SCAN", "program": "dft", "energy_above_hull_meV_per_atom": 32, "magnetic_order": "none"}, "notes_on_the_results": {"notes": ["For the interpolation, each force constant, apart from the dipoles' part, which is summed by Ewald's method, is shared among its pair's periodic images, with weights that fall as the seventh power of their distance, and the shares are then adjusted to meet Born and Huang's conditions of rotational invariance and zero stress. That leaves the modes at the superlattice's own wavevectors as they were calculated.", "The zone's boundary is listed only where a wave doubles the cell. The softest mode there has 57% of its kinetic energy on Cd and 34% on Se, and moves the atoms mostly perpendicular to c.", "The dispersion's lines are in the reciprocal axes of the conventional cell, and run from Γ up to the wave that doubles the primitive cell. A point with * is interpolated, which is least sure for the lowest branches, and can make a real mode imaginary, or an imaginary one real. At ζ = 0 the longitudinal modes have their shift for that direction. On a superlattice under 10 Å across, a low mode with * can be off by half or more, as one was in our test of HfVGe."]}, "run_times": {"this_property": ["r²SCAN single point, 21 runs (10 atoms, 128 k-points): 15 to 65 s each on 4 vCPUs, summing to 13 min.", "r²SCAN single point, 50 runs (20 atoms, 64 k-points): 14 to 25 s each on 16 vCPUs (AMD EPYC), summing to 15 min.", "r²SCAN DFPT permittivity and Born charges with their ground state (10 atoms, 100 k-points, further k-points of its own for the field's response): 23 s on 16 vCPUs (AMD EPYC).", "phonopy, phonon spectrum and thermal properties from given force constants (10 atoms): 3 s on 4 vCPUs (AMD EPYC).", "phonopy, phonon spectrum and thermal properties from given force constants (10 atoms): 17 s on 1 vCPU (Intel Xeon).", "phonopy, phonon density of states from given force constants (10 atoms): 7 s on 1 vCPU (Intel Xeon).", "phonopy, phonon dispersion from given force constants (10 atoms): 1 s on 1 vCPU (Intel Xeon).", "Together these used 4.9 vCPU-hours."]}}